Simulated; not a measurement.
{"formula": "Au4GeBi5", "space_group": "C2/m", "property": "orbital make-up of the electronic states", "method": {"name": "r²SCAN+rVV10, with Löwdin's projections of the states", "program": "our DFT code", "known_error": "In our tests on 61 crystals, our DFT code and VASP agreed within 0.05 eV on a centre and 1 point on a share nine times in ten, but another choice of orbitals often changes a share by 10 to 60% of itself, and typically moves a centre by 0.1 eV, or by 0.3 for an early metal's d and 0.7 for a metal's p."}, "notes": ["Our DFT code projects the states on free atoms' orbitals, made orthogonal by Löwdin's method, and our own script averages over energy, so counts and shares are approximate.", "A shell's centre is the mean energy of the middle 80% of its filled states, over all its element's atoms, and its marks are the means around their 10% and 90% points. Its count includes its share of the bonds, so a formally empty shell has one too.", "Energies are from the Fermi level, and states are counted down to −12 eV, or −17 for Ge 4s, Ge 4p, Bi 6s and Bi 6p. A shell may have gaps between its marks, so its centre is a mean and needn't be a level. Weight in a distant band can pull a mark far out, and the centre too.", "Densities of states are of both spins, and are converged to about 5%, except beside narrow peaks and in dips. Those at the Fermi level are averaged over about 0.1 eV, so beside a steep edge they take in its tail.", "The rest of the states lies in shells that aren't named, such as most elements' outer s, or in no orbital, as between the atoms. Most metals' empty p shells aren't projected on, so their neighbours' counts and shares take in part of that weight.", "These states are calculated without spin–orbit coupling, which would split Au 5d and Bi 6p."], "structure": {"cell": {"a": 16.565, "b": 4.181, "c": 7.355, "beta": 89.19}, "sites": [["Au", "4i", 0.1556, 0, 0.8992], ["Au", "4i", 0.4875, 0, 0.2166], ["Ge", "2a", 0, 0, 0], ["Bi", "2c", 0, 0, 0.5], ["Bi", "4i", 0.3273, 0, 0.3771], ["Bi", "4i", 0.3349, 0, 0.8307]], "relaxed_in": "r²SCAN+rVV10", "starting_structure": "a calculated one from the Alexandria database"}, "values": {"filled_shells": {"Au 5d": {"electrons_per_atom": 9.6, "centre_eV": -4.98, "lower_mark_eV": -6.0, "upper_mark_eV": -3.5}, "Ge 4s": {"electrons_per_atom": 1.7, "centre_eV": -8.46, "lower_mark_eV": -10.7, "upper_mark_eV": -1.9}, "Ge 4p": {"electrons_per_atom": 2.8, "centre_eV": -4.11, "lower_mark_eV": -7.2, "upper_mark_eV": -0.6}, "Bi 6s": {"electrons_per_atom": 1.9, "centre_eV": -11.0, "lower_mark_eV": -12.4, "upper_mark_eV": -5.2}, "Bi 6p": {"electrons_per_atom": 3.1, "centre_eV": -3.02, "lower_mark_eV": -6.5, "upper_mark_eV": -0.5}}, "states_at_the_fermi_level_per_eV_per_atom": 0.44, "mean_states_per_eV_per_atom_in_ranges_from_the_fermi_level": {"−1.5 to 0 eV": 0.47, "−0.3 to 0 eV": 0.45, "0 to 0.3 eV": 0.45, "0 to 1.5 eV": 0.48}, "shares_at_the_fermi_level_percent": {"Bi 6p": 66, "Ge 4p": 11, "Au 5d": 8, "Bi 6s": 2, "Ge 4s": 1, "the rest": 11}, "states_at_the_fermi_level_per_eV_per_atom_of_its_element": {"Au 5d": 0.093, "Ge 4s": 0.054, "Ge 4p": 0.47, "Bi 6s": 0.022, "Bi 6p": 0.58}}, "ground_state": {"method": "r²SCAN+rVV10", "program": "our DFT code", "energy_above_hull_meV_per_atom": 107, "magnetic_order": "none"}, "notes_on_the_results": {"notes": ["Within 1.5 eV of the Fermi level the density of states, per eV and atom and averaged over about 0.1 eV, is highest (0.53) at −1.25 eV. Within 1.5 eV of the Fermi level it is lowest (0.42) at −0.45 eV."]}, "run_times": {"this_property": ["Our DFT code, r²SCAN+rVV10 single point with density of states (10 atoms, 405 k-points, 2,304-point k-mesh for the density of states): 85 s on 16 vCPUs (Intel Xeon)."]}}